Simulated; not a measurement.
{"formula": "Y4ZnSe3", "space_group": "Pm-3m", "property": "electric field gradients and quadrupole couplings", "method": {"name": "r²SCAN", "program": "dft", "known_error": "In our tests on 74 crystals, 83 quadrupole couplings of various elements lay typically 10% from the measured ones, and within 25% four times in five, though small ones can be far off."}, "notes": ["The gradients are for atoms at rest. Vzz is the tensor's principal value of largest size. A site's number counts its element's sites in the structure's order."], "caution": "Some of these results are doubtful; see the notes after them.", "values": {"sites": {"Y1": {"Vzz_1e21_V_per_m2": 0.0}, "Y2": {"Vzz_1e21_V_per_m2": -4.9, "asymmetry": 0.0}, "Zn": {"Vzz_1e21_V_per_m2": 0.0}, "Se": {"Vzz_1e21_V_per_m2": 4.37, "asymmetry": 0.0, "Vzz_axis": "along ⟨100⟩ (towards a neighbouring Y)"}}}, "structure": {"cell": {"a": 5.79}, "sites": [["Y", "1a", 0, 0, 0], ["Y", "3c", 0, 0.5, 0.5], ["Zn", "1b", 0.5, 0.5, 0.5], ["Se", "3d", 0.5, 0, 0]], "relaxed_in": "r²SCAN", "starting_structure": "a calculated one from the Open Quantum Materials Database"}, "ground_state": {"method": "r²SCAN", "program": "dft", "energy_above_hull_meV_per_atom": 26, "magnetic_order": "none"}, "notes_on_the_results": {"notes": ["Among the atoms of Se, Vzz lies along 3 different directions.", "By Löwdin's projections, Se's p orbital along the axis of Vzz holds 1.55 electrons, and the two across it 1.57 each on average. These counts move charge from anions to cations, so they compare only between sites with like neighbours, and to about 0.03 electron. In our tests an imbalance of under 0.2 electron followed the gradient poorly.", "At Y2, a coarser mesh of k-points may change the gradient by up to a quarter, or by 0.04 × 10²¹ V/m² where it is small.", "The remaining notes are on the crystal's structure and ground state.", "Another structure of this formula, one from Alexandria in space group I4/mmm, lies 13 meV per atom below the crystal."]}, "run_times": {"this_property": ["r²SCAN single point with electric field gradients, 2 runs (8 atoms): 14 s (11×11×11 k-mesh) and 22 s (2,048 k-points) on 4 vCPUs (AMD EPYC).", "r²SCAN single point (8 atoms, 500 k-points): 11 s on 4 vCPUs (AMD EPYC).", "Together these used 3.1 vCPU-minutes."]}}